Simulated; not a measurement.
{"formula": "LaFeO2(O2)", "space_group": "P-1", "property": "altermagnetism and spin splitting", "method": {"name": "r²SCAN+U (U = 2.5 eV on Fe)", "program": "dft", "known_error": "Its classing of a given order agreed with a second analysis for all 137 antiferromagnets in our tests, so it is as sure as the calculated order and structure."}, "notes": ["The remaining notes are on the crystal's structure and ground state.", "In our tests on oxides, the gap in r²SCAN with a U missed measured ones by 0.5 eV on average, and was about as often too wide as too narrow.", "r²SCAN+U can choose the wrong magnetic order, or give one to a crystal that really has none."], "caution": "The crystal's structure or ground state is in some doubt; see the notes after the results.", "structure": {"cell": {"a": 3.875, "b": 4.012, "c": 5.809, "alpha": 73.46, "beta": 76.09, "gamma": 65.32}, "sites": [["La", "1a", 0, 0, 0], ["Fe", "1h", 0.5, 0.5, 0.5], ["O", "2i", 0.0115, 0.1627, 0.5276], ["O", "2i", 0.3793, 0.3915, 0.8301]], "relaxed_in": "r²SCAN+U (U = 2.5 eV on Fe)", "starting_structure": "a calculated one from the Alexandria database"}, "values": {"is_altermagnet": false, "largest_spin_moment_within_a_sphere_μB": 2.52}, "ground_state": {"method": "r²SCAN+U", "program": "dft", "energy_above_hull_meV_per_atom": 234, "magnetic_order": "antiferromagnetic"}, "notes_on_the_results": {"notes": ["In the calculated order, spins are parallel out to 4.26 Å, and opposed in all of the Fe–Fe pairs at 5.81 Å and in all at 6.05 Å. The real crystal's pattern can be another.", "It isn't an altermagnet, since a translation takes one spin's atoms to the other's, which makes the two spins' bands the same at every k-point. None of the orders that were searched is one.", "The remaining notes are on the crystal's structure and ground state.", "Started from a learned potential's guess instead, DFT relaxes the crystal into another form, with space group C2/m and 12.84 Å³ per atom, which is 32 meV per atom lower, and which the energy above the hull doesn't count."]}}